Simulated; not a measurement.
{"formula": "Ag3Br2F", "space_group": "Cmc2_1", "property": "band gap", "method": {"name": "HSE06, without phonons or spin–orbit coupling, but for the values that name the coupling", "program": "dft", "known_error": "In our tests on 80 compounds of Cu or Ag, HSE06 missed the measured gap by 0.35 eV on average, and was usually too narrow."}, "notes": ["HSE06's band edges were sought on its k-mesh, at points where the ground state's bands lie at or near their edges, and where its own levels pointed to a narrower gap. So a place that symmetry doesn't fix is usually taken from those bands, and is only rough.", "Coordinates of k are in the reciprocal axes of the conventional cell."], "values": {"band_gap_eV": 1.64, "gap_type": "indirect", "valence_top_at": "near k = (1, 0.28, 0)", "conduction_bottom_at": "Γ", "least_direct_gap_eV": 2.03, "least_direct_gap_at": "Γ", "band_gap_with_spin_orbit_eV": 1.61}, "structure": {"cell": {"a": 12.235, "b": 7.003, "c": 6.048}, "sites": [["Ag", "4a", 0, 0.0604, 0], ["Ag", "8b", 0.143, 0.4726, 0.3816], ["Br", "8b", 0.161, 0.1752, 0.6735], ["F", "4a", 0, 0.3752, 0.1254]], "relaxed_in": "r²SCAN", "starting_structure": "a calculated one from the Alexandria database"}, "ground_state": {"method": "r²SCAN", "program": "dft", "energy_above_hull_meV_per_atom": 10, "band_gap_eV": 0.85, "magnetic_order": "none"}, "notes_on_the_results": {"notes": ["The gap with spin–orbit coupling is HSE06's, less the 0.03 eV that the coupling takes from the gap in r²SCAN on this structure."]}, "run_times": {"this_property": ["HSE06 single point with band energies (12 atoms, 64 k-points, bands at 3 k-points): 35 s on 16 vCPUs (AMD EPYC).", "r²SCAN+SOC single point with band energies (12 atoms, 72 k-points, with a search for the band edges over many further k-points): 43 s on 16 vCPUs (AMD EPYC).", "Together these used 21 vCPU-minutes.", "Of these, the runs added for a study of the band edges with spin–orbit coupling (methods run: r²SCAN+SOC) used 11 vCPU-minutes.", "A calculation may also rest on runs that weren't added for it."]}}